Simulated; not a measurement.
{"formula": "PbMo6Se8", "space_group": "R-3", "property": "orbital make-up of the electronic states", "method": {"name": "r²SCAN, with Löwdin's projections of the states", "program": "our DFT code", "known_error": "In our tests on 61 crystals, our DFT code and VASP agreed within 0.05 eV on a centre and 1 point on a share nine times in ten, but another choice of orbitals often changes a share by 10 to 60% of itself, and typically moves a centre by 0.1 eV, or by 0.3 for an early metal's d and 0.7 for a metal's p."}, "notes": ["Our DFT code projects the states on free atoms' orbitals, made orthogonal by Löwdin's method, and our own script averages over energy, so counts and shares are approximate.", "A shell's centre is the mean energy of the middle 80% of its filled states, over all its element's atoms, and its marks are the means around their 10% and 90% points. Its count includes its share of the bonds, so a formally empty shell has one too.", "Energies are from the Fermi level, and states are counted down to −17 eV. A shell may have gaps between its marks, so its centre is a mean and needn't be a level. Weight in a distant band can pull a mark far out, and the centre too.", "Densities of states are of both spins, and are converged to about 5%, except beside narrow peaks and in dips. Those at the Fermi level are averaged over about 0.1 eV, so beside a steep edge they take in its tail.", "The rest of the states lies in shells that aren't named, such as most elements' outer s, or in no orbital, as between the atoms. Most metals' empty p shells aren't projected on, so their neighbours' counts and shares take in part of that weight.", "These states are calculated without spin–orbit coupling, which would split Pb 6p and Se 4p."], "structure": {"cell": {"a": 9.652, "c": 12.051}, "sites": [["Pb", "3a", 0, 0, 0], ["Mo", "18f", 0.0134, 0.1655, 0.4083], ["Se", "6c", 0, 0, 0.2434], ["Se", "18f", 0.0052, 0.3716, 0.2508]], "relaxed_in": "r²SCAN", "starting_structure": "a calculated one from the Materials Project"}, "values": {"filled_shells": {"Pb 6s": {"electrons_per_atom": 1.9, "centre_eV": -8.14, "lower_mark_eV": -9.7, "upper_mark_eV": -3.2}, "Pb 6p": {"electrons_per_atom": 1.5, "centre_eV": null, "lower_mark_eV": null, "upper_mark_eV": -0.9}, "Mo 4d": {"electrons_per_atom": 5.2, "centre_eV": -2.41, "lower_mark_eV": -6.0, "upper_mark_eV": -0.6}, "Se 4p": {"electrons_per_atom": 4.4, "centre_eV": -3.3, "lower_mark_eV": -5.3, "upper_mark_eV": -1.2}}, "states_at_the_fermi_level_per_eV_per_atom": 0.47, "mean_states_per_eV_per_atom_in_ranges_from_the_fermi_level": {"−1.5 to 0 eV": 0.76, "−0.3 to 0 eV": 0.45, "0 to 0.3 eV": 0.44, "0 to 1.5 eV": 0.16}, "shares_at_the_fermi_level_percent": {"Mo 4d": 62, "Se 4p": 31, "Pb 6p": 3, "the rest": 4}, "states_at_the_fermi_level_per_eV_per_atom_of_its_element": {"Pb 6s": 0.008, "Pb 6p": 0.2, "Mo 4d": 0.73, "Se 4p": 0.28}}, "ground_state": {"method": "r²SCAN", "program": "our DFT code", "energy_above_hull_meV_per_atom": 1, "magnetic_order": "none"}, "notes_on_the_results": {"notes": ["Part of Pb 6p lies far down, among the s bands, which pull its lower mark down to −12.9 eV, and can pull its centre too, which comes out at −4.64 eV, so neither is given as a value.", "Within 1.5 eV of the Fermi level the density of states, per eV and atom and averaged over about 0.1 eV, is highest (1.15) at −0.90 eV. Unaveraged, it is under 0.002, as in a gap or a very light band, from about +0.28 to +1.23 eV.", "The remaining notes are on the crystal's structure and ground state.", "The ground state's Fermi level lies about 0.2 eV below a gap of about 1.0 eV, with 2 holes between them for every 15 atoms."]}, "run_times": {"this_property": ["Our DFT code, r²SCAN single point with density of states (15 atoms, 5×5×5 k-mesh, 10×10×10 k-mesh for the density of states): 45 s on 16 vCPUs (AMD EPYC)."]}}